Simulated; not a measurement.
{"formula": "Hf3Rh2Ir", "space_group": "P-3m1", "property": "optical response and colour of a metal", "method": {"name": "r²SCAN", "program": "dft", "known_error": "In our tests on 21 metals, its reflectance near 633 nm missed the measured one by 4 percentage points in the median, but by 19 to 28 in copper, TiN and AuAl₂, and in an earlier test by 38 in VN."}, "notes": ["The spectrum is that of independent particles, without local fields or spin–orbit coupling. The free electrons' damping isn't calculated, but taken as 0.1 eV. The transitions between bands are smeared by 0.1 eV, and their lifetimes, which would smooth peaks and dips, are left out.", "A reflectance is a flat surface's at normal incidence, and the colour is that of its mirror reflection in daylight. They and ε are means over polarisations. The film is free-standing and has that mean ε, and the sunlight is AM1.5G. The sphere is far smaller than the wavelength, and a value for a range is a mean over photon energy. The dip is the lowest clear local minimum from 390 to 750 nm, and its place is only rough.", "The lowest plasmon is taken as the first energy at which ε₁ rises through zero with an ε₂ under 2, or under 5 if that zero is sharp. The strongest peak of energy loss can lie far higher. Over 8 eV ε₁ often grazes zero, so the plasmon can be many eV wide, and another zero could have counted. Its energy hasn't been tested against measurement."], "values": {"unscreened_plasma_energy_of_free_electrons_eV": 5.37, "least_unscreened_plasma_energy_over_polarisations_eV": 5.26, "polarisation_of_plasmon_and_onset": "none, as they are those of the mean ε", "lowest_plasmon_eV": 12.48, "interband_onset_eV": null, "reflectance_percent": {"450 nm": 32, "550 nm": 34, "633 nm": 56, "650 nm": 59}, "permittivity_at_633_nm": {"ε1": -5.0, "ε2": 7.6}, "dip_in_reflectance": {"wavelength_nm": 520, "reflectance_percent": 29}, "interband_ε2": {"0.5 eV": 101, "0.75 eV": 43, "1 eV": 20, "1.25 eV": 15, "1.5 eV": 13, "2 eV": 7.0, "3 eV": 9.0, "5 eV": 14}, "plasmonic_quality_−ε1/ε2_at_633_nm": 0.65, "colour_CIELAB": {"L*": 68, "a*": 17, "b*": 8, "C*": 19}, "sunlight_absorbed_by_an_opaque_piece_percent": 38, "daylight_through_a_10_nm_film_percent": 52, "width_of_hyperbolic_range_eV": 0.0, "absorption_of_a_small_sphere_in_water_um2_per_um3": {"400 to 700 nm": 21, "700 to 1350 nm": 5.4}, "mean_interband_ε2_from_800_to_2500_nm": 32}, "structure": {"cell": {"a": 4.607, "c": 5.646}, "sites": [["Hf", "1a", 0, 0, 0], ["Hf", "2d", "1/3", "2/3", 0.3356], ["Rh", "2d", "1/3", "2/3", 0.8479], ["Ir", "1b", 0, 0, 0.5]], "relaxed_in": "r²SCAN", "starting_structure": "a calculated one from the Alexandria database"}, "ground_state": {"method": "r²SCAN", "program": "dft", "energy_above_hull_meV_per_atom": 77, "magnetic_order": "none"}, "notes_on_the_results": {"notes": ["The free electrons' plasma energy is 5.37 eV (5.3 across c and 5.6 along c). The mean ε₁ first rises through zero at 2.24 eV, but with an ε₂ of 6.2 that is too damped to count as a plasmon. The lowest zero that is sharp, or has little loss, is the plasmon at 12.48 eV.", "Up to 8 eV, the mean ε₂ of the transitions between bands has local peaks of 20 at 4.4 eV and 12 at 6.6 eV. It is already over 1 at 0.3 eV, the lowest energy that is looked at, so no onset is given. A clear window, in which it stays under 1 just above the plasmon, is looked for only where the plasmon lies under 5 eV.", "Between 0.5 and 5 eV, a small sphere of it in water absorbs with its most prominent peak at 2.12 eV, where its cross-section for each volume is 32 μm² per μm³ and ε is −2.0 + 6.5i for the polarisation that absorbs most. By 5 eV that cross-section has risen further, to 39. The sphere's plasmon needs ε₁ near −3.5 and a small ε₂.", "From 4.44 eV to 4.56 eV, ε₁ is negative for one polarisation and positive for another. But to count as hyperbolic it has to be larger in size than ε₂ in both, and no such range is 0.05 eV wide. Within that stretch it comes nearest at 4.50 eV, where ε is 1.0 + 18i across c and −0.98 + 18i along c."]}, "run_times": {"this_property": ["r²SCAN single point with independent-particle optics (6 atoms, 800 k-points, 128 bands, k·p interpolation between the k-points): 88 s on 4 vCPUs (AMD EPYC)."]}}